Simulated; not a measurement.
{"formula": "C3H9N3O2", "space_group": "P2_12_12_1", "property": "refractive index and optical absorption", "method": {"name": "r²SCAN+rVV10 by independent particles, moved to HSE06's gap, without excitons, local fields, phonons or spin–orbit coupling", "program": "dft", "known_error": "In our tests on three crystals of molecules or rare-gas atoms the refractive index was 6 to 9% too high, partly because their relaxed cells are denser than the measured ones."}, "notes": ["Local fields, which are strong in a molecule or a molecular ion, would lower the index most along its bonds, and can halve the birefringence, though they hardly changed a carbonate's.", "The onsets rest on HSE06's gap, which is too narrow in such crystals, and leave out excitons, which lower a real edge and so take back much of that error, or reverse it. In our two tests, that gap lay 0.3 and 0.4 eV above the measured edge of absorption.", "The remaining notes are on the crystal's structure and ground state.", "In a crystal of molecules, the gap in r²SCAN+rVV10 was typically 35 to 45% narrower than by G₀W₀ in our tests."], "structure": {"cell": {"a": 6.943, "b": 6.588, "c": 11.7}, "sites": [["C", "4a", 0.0334, -0.0035, 0.4012], ["C", "4a", 0.1078, 0.3294, 0.7791], ["C", "4a", 0.1494, 0.9064, 0.9736], ["H", "4a", 0.0347, 0.5749, 0.2617], ["H", "4a", 0.0567, 1.0099, 0.9255], ["H", "4a", 0.087, 0.8862, 0.0583], ["H", "4a", 0.1476, 0.2735, 0.6927], ["H", "4a", 0.1234, 0.9394, 0.5619], ["H", "4a", 0.1529, 0.7595, 0.9305], ["H", "4a", 0.1813, 0.3965, 0.9937], ["H", "4a", 0.2091, 0.1139, 0.2767], ["H", "4a", 0.2323, 0.3826, 0.1405], ["O", "4a", 0.0669, 0.8138, 0.6931], ["O", "4a", 0.2396, 0.4015, 0.8399], ["N", "4a", 0.075, 0.0629, 0.2968], ["N", "4a", 0.1385, 0.4137, 0.0769], ["N", "4a", 0.1583, 0.0125, 0.4871]], "relaxed_in": "r²SCAN+rVV10", "starting_structure": "a calculated one from the Materials Project"}, "values": {"refractive_index_at_long_wavelengths": 1.61, "electronic_permittivity": 2.58, "refractive_index_at_589_nm": 1.62, "refractive_index_at_589_nm_by_polarisation": {"along a": 1.71, "along b": 1.51, "along c": 1.65}, "birefringence_at_long_wavelengths": 0.188, "birefringence_at_589_nm": 0.2, "abbe_number": 52, "onset_of_direct_absorption_at_1_per_μm_eV": 6.39, "onset_above_band_gap_eV": 0.03, "onset_of_direct_absorption_at_10_per_μm_eV": 6.76, "direct_absorption_at_589_nm_per_μm": 0, "efficiency_of_an_ideal_solar_cell_0.5_μm_thick_by_direct_absorption_percent": 0.0}, "ground_state": {"method": "r²SCAN+rVV10", "program": "dft", "energy_above_hull_meV_per_atom": 83, "magnetic_order": "none"}, "notes_on_the_results": {"notes": ["Every transition is moved up by 1.16 eV, which makes the least direct gap 6.35 eV, as in HSE06. That is also its band gap.", "The transition across r²SCAN+rVV10's least direct gap, at Γ, is forbidden or nearly so: its Kane energy 2|p|²/m is under 0.01 eV. The first transition at that point whose mean Kane energy is 1 eV or more lies 0.43 eV higher.", "The polarisations' onsets lie close together: their spread, from where one reaches 1 per μm to where all do, is 0.07 eV.", "Up to 13 eV, the mean ε₂, smoothed, has peaks of 3.9 at 7.5 eV and 1.9 at 11.1 eV."]}, "run_times": {"this_property": ["HSE06 single point with band energies (68 atoms, 12 k-points, bands at 1 k-point): 2.4 min on 16 vCPUs (AMD EPYC).", "r²SCAN+rVV10 single point with independent-particle optics, 2 runs (68 atoms, 36 k-points): 33 s (1 k-point for the optics, 102 empty bands) and 5.1 min (144 empty bands) on 16 vCPUs.", "Together these used 2.1 vCPU-hours."]}}